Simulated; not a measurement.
{"formula": "Ru2GaGe", "space_group": "P4/mmm", "property": "orbital make-up of the electronic states", "method": {"name": "r²SCAN, with Löwdin's projections of the states", "program": "our DFT code", "known_error": "In our tests on 61 crystals, our DFT code and VASP agreed within 0.05 eV on a centre and 1 point on a share nine times in ten, but another choice of orbitals often changes a share by 10 to 60% of itself, and typically moves a centre by 0.1 eV, or by 0.3 for an early metal's d and 0.7 for a metal's p."}, "notes": ["Our DFT code projects the states on free atoms' orbitals, made orthogonal by Löwdin's method, and our own script averages over energy, so counts and shares are approximate.", "A shell's centre is the mean energy of the middle 80% of its filled states, over all its element's atoms, and its marks are the means around their 10% and 90% points. Its count includes its share of the bonds, so a formally empty shell has one too.", "Energies are from the Fermi level, and states are counted down to −12 eV, or −17 for Ga 4s, Ga 4p, Ge 4s and Ge 4p. A shell may have gaps between its marks, so its centre is a mean and needn't be a level. Weight in a distant band can pull a mark far out, and the centre too.", "Densities of states are of both spins, and are converged to about 5%, except beside narrow peaks and in dips. Those at the Fermi level are averaged over about 0.1 eV, so beside a steep edge they take in its tail.", "The rest of the states lies in shells that aren't named, such as most elements' outer s, or in no orbital, as between the atoms. Most metals' empty p shells aren't projected on, so their neighbours' counts and shares take in part of that weight."], "values": {"filled_shells": {"Ru 4d": {"electrons_per_atom": 7.5, "centre_eV": -2.28, "lower_mark_eV": -5.5, "upper_mark_eV": -0.5}, "Ga 4s": {"electrons_per_atom": 1.0, "centre_eV": -7.54, "lower_mark_eV": -9.5, "upper_mark_eV": -3.9}, "Ga 4p": {"electrons_per_atom": 2.0, "centre_eV": -4.15, "lower_mark_eV": -8.6, "upper_mark_eV": -1.2}, "Ge 4s": {"electrons_per_atom": 1.2, "centre_eV": -9.81, "lower_mark_eV": -11.8, "upper_mark_eV": -5.3}, "Ge 4p": {"electrons_per_atom": 2.5, "centre_eV": -4.59, "lower_mark_eV": -8.2, "upper_mark_eV": -1.6}}, "states_at_the_fermi_level_per_eV_per_atom": 0.51, "mean_states_per_eV_per_atom_in_ranges_from_the_fermi_level": {"−1.5 to 0 eV": 1.06, "−0.3 to 0 eV": 0.76, "0 to 0.3 eV": 0.3, "0 to 1.5 eV": 0.22}, "shares_at_the_fermi_level_percent": {"Ru 4d": 80, "Ga 4p": 6, "Ge 4p": 5, "Ge 4s": 3, "Ga 4s": 2, "the rest": 4}, "states_at_the_fermi_level_per_eV_per_atom_of_its_element": {"Ru 4d": 0.82, "Ga 4s": 0.04, "Ga 4p": 0.11, "Ge 4s": 0.063, "Ge 4p": 0.1}}, "structure": {"cell": {"a": 2.999, "c": 6.01}, "sites": [["Ru", "2g", 0, 0, 0.256], ["Ga", "1c", 0.5, 0.5, 0], ["Ge", "1d", 0.5, 0.5, 0.5]], "relaxed_in": "r²SCAN", "starting_structure": "a calculated one from the Open Quantum Materials Database"}, "ground_state": {"method": "r²SCAN", "program": "our DFT code", "energy_above_hull_meV_per_atom": 3, "magnetic_order": "none"}, "notes_on_the_results": {"notes": ["Within 1.5 eV of the Fermi level the density of states, per eV and atom and averaged over about 0.1 eV, is highest (1.42) at −0.95 eV. It stays above half of that from −2.48 to −0.08 eV, which reaches beyond those 1.5 eV. Within 1.5 eV of the Fermi level it is lowest (0.12) at +1.15 eV."]}, "run_times": {"this_property": ["Our DFT code, r²SCAN single point with density of states (4 atoms, 864 k-points, 5,324-point k-mesh for the density of states): 21 s on 4 vCPUs (AMD EPYC)."]}}